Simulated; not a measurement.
{"formula": "Mn2Cm2O7", "space_group": "Fd-3m", "property": "orbital make-up of the electronic states", "method": {"name": "r²SCAN+U (U = 1.7 eV on Mn), with Löwdin's projections of the states", "program": "our DFT code", "known_error": "In our tests on eleven compounds of Cr to Ni, VASP's U, which acts on other orbitals than our DFT code's, gave the d states 1 to 9 points more of the valence edge, in one made the lowest empty state another band's, and moved the d states' centre up by up to 0.4 eV and the anion's p down by up to 0.6 in the five where those were compared, while another choice of orbitals often changes a share by 10 to 60% of itself."}, "notes": ["Our DFT code projects the states on free atoms' orbitals, made orthogonal by Löwdin's method, and our own script averages over energy, so counts and shares are approximate.", "A shell's centre is the mean energy of the middle 80% of its filled states, over all its element's atoms, and its marks are the means around their 10% and 90% points. Its count includes its share of the bonds, so a formally empty shell has one too.", "What a shell has below the lowest energy that is counted, as in the 2s bands of N, O and F, is left out, so its count can be short.", "Energies are from the Fermi level, and states are counted down to −12 eV. A shell may have gaps between its marks, so its centre is a mean and needn't be a level. Weight in a distant band can pull a mark far out, and the centre too.", "The U lowers the filled states of the shell that it acts on and raises the empty ones, so these figures depend on its size.", "In reality the 5f states of Cm are much changed by spin–orbit coupling and by correlation, which are left out, so their figures are only a rough guide.", "Densities of states are of both spins, and are converged to about 5%, except beside narrow peaks and in dips. Those at the Fermi level are averaged over about 0.1 eV, so beside a steep edge they take in its tail.", "The rest of the states lies in shells that aren't named, such as most elements' outer s, or in no orbital, as between the atoms. Most metals' empty p shells aren't projected on, so their neighbours' counts and shares take in part of that weight.", "The d shell of Cm is wide enough to take in part of the neighbours' states, so its weight in the filled states and at the Fermi level can be too high.", "The remaining notes are on the crystal's structure and ground state.", "Nearly all the compounds of Cm from which the hull is built are copies of like elements' compounds, so a missing competing phase is likelier than usual.", "r²SCAN+U can choose the wrong magnetic order, or give one to a crystal that really has none."], "caution": "The crystal's structure or ground state is in some doubt; see the notes after the results.", "structure": {"origin_choice": 2, "cell": {"a": 10.128}, "sites": [["Mn", "16c", 0, 0, 0], ["Cm", "16d", 0.5, 0.5, 0.5], ["O", "8b", 0.375, 0.375, 0.375], ["O", "48f", 0.3259, 0.125, 0.125]], "relaxed_in": "r²SCAN+U (U = 1.7 eV on Mn)", "starting_structure": "a guess, made by putting other elements into another crystal's structure, with its cell estimated from like compounds, by learned potentials and a fit to DFT's volumes"}, "values": {"filled_shells": {"Mn 3d": {"electrons_per_atom": 4.8, "centre_eV": -4.86, "lower_mark_eV": -6.5, "upper_mark_eV": -2.4}, "Cm 6d": {"electrons_per_atom": 1.1, "centre_eV": -4.35, "lower_mark_eV": -6.1, "upper_mark_eV": -2.0}, "Cm 5f": {"electrons_per_atom": 7.1, "centre_eV": -1.71, "lower_mark_eV": -3.1, "upper_mark_eV": -0.8}, "O 2p": {"electrons_per_atom": 4.9, "centre_eV": -3.77, "lower_mark_eV": -6.0, "upper_mark_eV": -1.8}}, "states_at_the_fermi_level_per_eV_per_atom": 0.02, "mean_states_per_eV_per_atom_in_ranges_from_the_fermi_level": {"−1.5 to 0 eV": 0.42, "−0.3 to 0 eV": 0.064, "0 to 0.3 eV": 0.03, "0 to 1.5 eV": 0.15}, "shares_at_the_fermi_level_percent": {"Cm 5f": 39, "O 2p": 34, "Mn 3d": 19, "Cm 6d": 3, "the rest": 5}, "states_at_the_fermi_level_per_eV_per_atom_of_its_element": {"Mn 3d": 0.02, "Cm 6d": 0.003, "Cm 5f": 0.042, "O 2p": 0.01}}, "ground_state": {"method": "r²SCAN+U", "program": "our DFT code", "energy_above_hull_meV_per_atom": 19, "magnetic_order": "ferromagnetic", "kind_of_order_is_decided_in_this_method": false}, "notes_on_the_results": {"notes": ["Within 1.5 eV of the Fermi level the density of states, per eV and atom and averaged over about 0.1 eV, is highest (1.10) at the lower end of that range. Within 1.5 eV of the Fermi level it is lowest (0.019) at +0.05 eV.", "The remaining notes are on the crystal's structure and ground state.", "The magnetic order is undecided, since the lowest states are too close to rank with confidence.", "The Mn ions lie on a symmetry axis and, by a rough count from the net moment, may have their d level partly filled, and no run started from a Jahn–Teller distortion that alternates from ion to ion. So r²SCAN+U could have missed a gap that needs such a distortion, or an order of the orbitals or charges.", "The electrons with a U may settle in several states, and this is the lowest that a search found in this cell.", "The crystal comes out as a metal with its U, which suits insulators: a U favours moments, and an order of charges or orbitals that would open a gap can be missed.", "Spin–orbit coupling takes the ground state's density of states at the Fermi level from 0.02 to 0.05 per eV per atom."]}, "run_times": {"this_property": ["Our DFT code, r²SCAN+U single point with density of states (22 atoms, 6×6×6 k-mesh, 11×11×11 k-mesh for the density of states, spin-polarised): 74 s on 16 vCPUs (Intel Xeon)."]}}